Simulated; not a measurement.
{"formula": "CaTiIr", "space_group": "P4/nmm", "property": "optical response and colour of a metal", "method": {"name": "r²SCAN", "program": "dft", "known_error": "In our tests on 21 metals, its reflectance near 633 nm missed the measured one by 4 percentage points in the median, but by 19 to 28 in copper, TiN and AuAl₂, and in an earlier test by 38 in VN."}, "notes": ["The spectrum is that of independent particles, without local fields or spin–orbit coupling. The free electrons' damping isn't calculated, but taken as 0.1 eV. The transitions between bands are smeared by 0.1 eV, and their lifetimes, which would smooth peaks and dips, are left out.", "A reflectance is a flat surface's at normal incidence, and the colour is that of its mirror reflection in daylight. They and ε are means over polarisations. The film is free-standing and has that mean ε, and the sunlight is AM1.5G. The sphere is far smaller than the wavelength, and a value for a range is a mean over photon energy. The dip is the lowest clear local minimum from 390 to 750 nm, and its place is only rough.", "These are the figures of the magnetic order that is given, and can change much with that order. The plasma energy and colour can be far off if the moments are false.", "The lowest plasmon is taken as the first energy at which ε₁ rises through zero with an ε₂ under 2, or under 5 if that zero is sharp. The strongest peak of energy loss can lie far higher. Over 8 eV ε₁ often grazes zero, so the plasmon can be many eV wide, and another zero could have counted. Its energy hasn't been tested against measurement."], "caution": "The crystal's structure or ground state is in some doubt; see the notes after the results.", "values": {"unscreened_plasma_energy_of_free_electrons_eV": 3.01, "least_unscreened_plasma_energy_over_polarisations_eV": 1.96, "polarisation_of_plasmon_and_onset": "across c", "lowest_plasmon_eV": 11.79, "interband_onset_eV": null, "reflectance_percent": {"450 nm": 36, "550 nm": 32, "633 nm": 50, "650 nm": 51}, "permittivity_at_633_nm": {"ε1": -0.99, "ε2": 13}, "dip_in_reflectance": {"wavelength_nm": 550, "reflectance_percent": 32}, "interband_ε2": {"0.5 eV": 25, "0.75 eV": 15, "1 eV": 15, "1.25 eV": 24, "1.5 eV": 24, "2 eV": 12, "3 eV": 12, "5 eV": 11}, "plasmonic_quality_−ε1/ε2_at_633_nm": 0.07, "colour_CIELAB": {"L*": 68, "a*": 12, "b*": 1, "C*": 12}, "sunlight_absorbed_by_an_opaque_piece_percent": 52, "daylight_through_a_10_nm_film_percent": 43, "width_of_hyperbolic_range_eV": 0.0, "absorption_of_a_small_sphere_in_water_um2_per_um3": {"400 to 700 nm": 17, "700 to 1350 nm": 5.6}, "mean_interband_ε2_from_800_to_2500_nm": 20}, "structure": {"origin_choice": 2, "cell": {"a": 4.28, "c": 7.248}, "sites": [["Ca", "2c", 0.25, 0.25, 0.3547], ["Ti", "2a", 0.75, 0.25, 0], ["Ir", "2c", 0.25, 0.25, 0.8161]], "relaxed_in": "r²SCAN", "starting_structure": "a calculated one from the Alexandria database"}, "ground_state": {"method": "r²SCAN", "program": "dft", "energy_above_hull_meV_per_atom": 24, "magnetic_order": "ferromagnetic", "kind_of_order_is_decided_in_this_method": false}, "notes_on_the_results": {"notes": ["The free electrons' plasma energy is 3.01 eV (3.4 across c and 2.0 along c). The plasmon is given for light polarised across c, where the crystal conducts best. That polarisation's ε₁ first rises through zero at 0.88 eV, but with an ε₂ of 15 that is too damped to count as a plasmon. The lowest zero that is sharp, or has little loss, is the plasmon at 11.79 eV.", "Up to 8 eV, the mean ε₂ of the transitions between bands has local peaks of 27 at 1.4 eV, 12 at 3.0 eV and 18 at 4.0 eV. For light polarised across c, the ε₂ of the transitions between bands is already over 1 at 0.3 eV, the lowest energy that is looked at, so no onset is given. A clear window, in which it stays under 1 just above the plasmon, is looked for only where the plasmon lies under 5 eV.", "At 633 nm, by axis, ε is −2.9 + 10i across c and 2.7 + 20i along c. Depending on the polarisation, it reflects 49% across c and 52% along c, a contrast of 3 points.", "Between 0.5 and 5 eV, a small sphere of it in water absorbs with its most prominent peak at 2.12 eV, where its cross-section for each volume is 23 μm² per μm³ and ε is −0.20 + 6.7i for the polarisation that absorbs most. By 5 eV that cross-section has risen further, to 48. The sphere's plasmon needs ε₁ near −3.5 and a small ε₂.", "From 1.48 eV to 2.03 eV, ε₁ is negative for one polarisation and positive for another, and that is the widest of several such stretches. But to count as hyperbolic it has to be larger in size than ε₂ in both, and no such range is 0.05 eV wide. Within that stretch it comes nearest at 1.80 eV, where ε is −5.0 + 14i across c and 6.9 + 19i along c.", "The remaining notes are on the crystal's structure and ground state.", "The magnetic order is undecided, since the lowest states are too close to rank with confidence. DFT often gives a metal weak moments that the real one lacks, so this one's may not be real."]}, "run_times": {"this_property": ["r²SCAN single point with independent-particle optics (6 atoms, 640 k-points, 320-point k-mesh for the optics, 109 bands, k·p interpolation between the k-points, spin-polarised): 2.0 min on 4 vCPUs (AMD EPYC)."]}}